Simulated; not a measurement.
{"formula": "Fe2MnGa", "space_group": "I4/mmm", "property": "magnetocrystalline anisotropy and orbital moments", "method": {"name": "r²SCAN with spin–orbit coupling, in the projected form, by second variation, summed by tetrahedra, without the spins' canting", "program": "dft", "known_error": "On 20 ferromagnetic metals in our tests, given their measured structures and orders, it had the measured easy direction for 16 and the anisotropy constant within a factor of two for 10, but another order can reverse its sign. r²SCAN has no unique form for spins that can tilt. On 60 random magnets with small cells, in the DFT code but with smearing, older PAW data and coarser k-meshes, the spin–orbit part in its multicollinear form, which we trust less, differed from the projected form's by a median of 21%, and had the other sign for 6."}, "notes": ["These values belong to the calculated collinear order, which may well not be the real one, and another order would have others.", "The remaining notes are on the crystal's structure and ground state.", "r²SCAN puts the magnetic metals Cr, Fe and Co too low in energy beside many of their compounds, so one that has been made can seem unstable, most of all where that element is among its competing phases.", "r²SCAN can give a metal moments that are too large, or that the real one lacks, and can choose the wrong order."], "caution": "The crystal's structure or ground state is in some doubt; see the notes after the results.", "structure": {"cell": {"a": 3.628, "c": 7.751}, "sites": [["Fe", "4d", 0, 0.5, 0.25], ["Mn", "2a", 0, 0, 0], ["Ga", "2b", 0, 0, 0.5]], "relaxed_in": "r²SCAN", "starting_structure": "a calculated one from the Materials Project"}, "values": {"anisotropy_constant_MJ_per_m3": -2.18, "anisotropy_energy_meV_per_magnetic_atom": -0.23, "easy_plane_at_right_angles_to": "c", "direction_is_clear_of_the_k_point_error": true, "orbital_moments_μB": {"spins along c": {"Fe": 0.05, "Mn": 0.01, "Ga": -0.002}, "spins along a": {"Fe": 0.058, "Mn": 0.017, "Ga": 0.0}}}, "ground_state": {"method": "r²SCAN", "program": "dft", "energy_above_hull_meV_per_atom": 88, "magnetic_order": "antiferromagnetic", "kind_of_order_is_decided_in_this_method": false}, "notes_on_the_results": {"notes": ["In the calculated order, spins are parallel out to 2.57 Å, and opposed in half of the Fe–Mn pairs at 2.65 Å and in none of the Fe–Fe pairs at 3.63 Å. The real crystal's pattern can be another.", "Spin–orbit coupling is added to the collinear state by second variation. In r²SCAN the spin moments within atomic spheres are Fe ±2.62, Mn ±3.51, Ga ±0.05 μB. The magnetic atoms are taken to be those of Fe and Mn.", "The spins lie in the plane at right angles to c. Along c they cost 0.231 meV per magnetic atom more, so K = −2.18 MJ/m³, to within about 0.12 from the k-points and how they are summed.", "In meV per magnetic atom, the energy along a less that along c is made of −0.087 from spin–orbit coupling in second variation with smearing, −0.026 from removing the smearing and −0.118 from the dipolar fields between the atoms (without a sample's shape). Half the change in each element's spin–orbit energy is Fe −0.043, Mn −0.016, Ga −0.027. That splits what two elements cause together equally between them, and would add up to the first part if second order were exact.", "Orbital moments are means over a site's atoms, projected on orthogonalised (Löwdin) atomic orbitals, in second variation, and positive where parallel to the atom's spin.", "The dipolar part is summed over the spin density of the run without spin–orbit coupling. It leaves out each atom's field on itself, taking an atom to be all the points that lie nearest to it. With touching spheres as the atoms, it would be −0.117 meV per magnetic atom, in place of −0.118.", "In its projected form, r²SCAN sees the spin density only along the direction that is being tested, so a tilt of the spins away from that direction has no exchange field. Symmetry lets the spins cant when they lie along some of these directions. The projected form leaves out the energy of that canting, which can exceed the whole anisotropy, and reverse its sign.", "The finest k-mesh has 11,664 points. The directions' energies are summed on it by tetrahedra, which have no smearing but converge more slowly with the k-mesh. The density, the spin and orbital moments and the elements' shares have a Gaussian smearing of 0.1 eV. The PAW data and the cutoff, of 561 eV, are the defaults of the DFT code.", "The anisotropy is for 0 K, and includes the dipolar energy. We haven't tested the orbital moments against measurements. The anisotropy belongs to the distorted crystal, and can be quite different in space group Fm-3m, with which the relaxation began.", "The remaining notes are on the crystal's structure and ground state.", "The crystal's relaxation began in space group Fm-3m with 4 atoms in the primitive cell, and didn't keep that symmetry.", "The magnetic order is undecided, since a start with parallel spins from this structure ends lower.", "Relaxed from the crystal's structure, a start with parallel spins ends as low or lower, so the magnetic order is in doubt."]}, "run_times": {"this_property": ["r²SCAN single point (8 atoms, 432 k-points, spin-polarised): 11 s on 4 vCPUs (Intel Xeon).", "NumPy and SciPy, dipolar sum over the spin density: 2 s on 4 vCPUs (Intel Xeon).", "r²SCAN single point with force-theorem magnetic anisotropy, continued from the converged state, 2 runs (8 atoms, 432 k-points, spin-polarised): 2.7 min (3,456-point k-mesh for the non-self-consistent bands) and 9.1 min (11,664-point k-mesh for the non-self-consistent bands) on 4 vCPUs (Intel Xeon).", "Together these used 48 vCPU-minutes."]}}